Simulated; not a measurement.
{"formula": "Ta3NiB7", "space_group": "Cmcm", "property": "orbital make-up of the electronic states", "method": {"name": "r²SCAN, with Löwdin's projections of the states", "program": "our DFT code", "known_error": "In our tests on 61 crystals, our DFT code and VASP agreed within 0.05 eV on a centre and 1 point on a share nine times in ten, but another choice of orbitals often changes a share by 10 to 60% of itself, and typically moves a centre by 0.1 eV, or by 0.3 for an early metal's d and 0.7 for a metal's p."}, "notes": ["Our DFT code projects the states on free atoms' orbitals, made orthogonal by Löwdin's method, and our own script averages over energy, so counts and shares are approximate.", "A shell's centre is the mean energy of the middle 80% of its filled states, over all its element's atoms, and its marks are the means around their 10% and 90% points. Its count includes its share of the bonds, so a formally empty shell has one too.", "Energies are from the Fermi level, and states are counted down to −12 eV, or −17 for Ta 5d and B 2p. A shell may have gaps between its marks, so its centre is a mean and needn't be a level. Weight in a distant band can pull a mark far out, and the centre too.", "Densities of states are of both spins, and are converged to about 5%, except beside narrow peaks and in dips. Those at the Fermi level are averaged over about 0.1 eV, so beside a steep edge they take in its tail.", "The rest of the states lies in shells that aren't named, such as most elements' outer s, or in no orbital, as between the atoms. Most metals' empty p shells aren't projected on, so their neighbours' counts and shares take in part of that weight.", "These states are calculated without spin–orbit coupling, which would split Ta 5d."], "structure": {"cell": {"a": 3.189, "b": 14.317, "c": 8.7}, "sites": [["Ta", "4c", 0, 0.2482, 0.25], ["Ta", "8f", 0, 0.1077, 0.5543], ["Ni", "4c", 0, 0.0492, 0.25], ["B", "4c", 0, 0.4282, 0.25], ["B", "8f", 0, 0.2723, 0.5327], ["B", "8f", 0, 0.367, 0.6506], ["B", "8f", 0, 0.4856, 0.5935]], "relaxed_in": "r²SCAN", "starting_structure": "a calculated one from the Alexandria database"}, "values": {"filled_shells": {"Ta 5d": {"electrons_per_atom": 3.9, "centre_eV": -4.69, "lower_mark_eV": -9.9, "upper_mark_eV": -1.1}, "Ni 3d": {"electrons_per_atom": 8.7, "centre_eV": -3.44, "lower_mark_eV": -5.9, "upper_mark_eV": -1.2}, "B 2p": {"electrons_per_atom": 2.6, "centre_eV": -6.42, "lower_mark_eV": -11.3, "upper_mark_eV": -2.7}}, "states_at_the_fermi_level_per_eV_per_atom": 0.3, "mean_states_per_eV_per_atom_in_ranges_from_the_fermi_level": {"−1.5 to 0 eV": 0.23, "−0.3 to 0 eV": 0.3, "0 to 0.3 eV": 0.3, "0 to 1.5 eV": 0.32}, "shares_at_the_fermi_level_percent": {"Ta 5d": 48, "B 2p": 27, "Ni 3d": 19, "the rest": 5}, "states_at_the_fermi_level_per_eV_per_atom_of_its_element": {"Ta 5d": 0.52, "Ni 3d": 0.64, "B 2p": 0.13}}, "ground_state": {"method": "r²SCAN", "program": "our DFT code", "energy_above_hull_meV_per_atom": 132, "magnetic_order": "none"}, "notes_on_the_results": {"notes": ["Within 1.5 eV of the Fermi level the density of states, per eV and atom and averaged over about 0.1 eV, is highest (0.39) at the upper end of that range. Within 1.5 eV of the Fermi level it is lowest (0.17) at −0.80 eV."]}, "run_times": {"this_property": ["Our DFT code, r²SCAN single point with density of states (22 atoms, 484 k-points, 3,528-point k-mesh for the density of states): 71 s on 16 vCPUs (AMD EPYC)."]}}